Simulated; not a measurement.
{"formula": "CeAg2Si2", "space_group": "I4/mmm", "property": "orbital make-up of the electronic states", "method": {"name": "r²SCAN, with Löwdin's projections of the states", "program": "our DFT code", "known_error": "In our tests on 61 crystals, our DFT code and VASP agreed within 0.05 eV on a centre and 1 point on a share nine times in ten, but another choice of orbitals often changes a share by 10 to 60% of itself, and typically moves a centre by 0.1 eV, or by 0.3 for an early metal's d and 0.7 for a metal's p."}, "notes": ["Our DFT code projects the states on free atoms' orbitals, made orthogonal by Löwdin's method, and our own script averages over energy, so counts and shares are approximate.", "A shell's centre is the mean energy of the middle 80% of its filled states, over all its element's atoms, and its marks are the means around their 10% and 90% points. Its count includes its share of the bonds, so a formally empty shell has one too.", "Energies are from the Fermi level, and states are counted down to −12 eV, or −17 for Ce 5d and Si 3p. A shell may have gaps between its marks, so its centre is a mean and needn't be a level. Weight in a distant band can pull a mark far out, and the centre too.", "Densities of states are of both spins, and are converged to about 5%, except beside narrow peaks and in dips. Those at the Fermi level are averaged over about 0.1 eV, so beside a steep edge they take in its tail.", "The rest of the states lies in shells that aren't named, such as most elements' outer s, or in no orbital, as between the atoms. Most metals' empty p shells aren't projected on, so their neighbours' counts and shares take in part of that weight.", "The d shell of Ce is wide enough to take in part of the neighbours' states, so its weight in the filled states and at the Fermi level can be too high.", "These states are calculated without spin–orbit coupling, which would split Ce 4f.", "The remaining notes are on the crystal's structure and ground state.", "r²SCAN leaves the 4f electron of trivalent Ce at the Fermi level, which can make an insulator a metal. A partly filled 4f shell has several states in r²SCAN, and a calculation can end in one that is up to 0.1 eV per atom above the lowest.", "r²SCAN can give a metal moments that are too large, or that the real one lacks, and can choose the wrong order."], "caution": "The crystal's structure or ground state is in some doubt; see the notes after the results.", "structure": {"cell": {"a": 4.239, "c": 10.719}, "sites": [["Ce", "2a", 0, 0, 0], ["Ag", "4d", 0, 0.5, 0.25], ["Si", "4e", 0, 0, 0.3915]], "relaxed_in": "r²SCAN", "starting_structure": "a measured one from the Crystallography Open Database"}, "values": {"filled_shells": {"Ce 5d": {"electrons_per_atom": 2.3, "centre_eV": -2.77, "lower_mark_eV": -7.8, "upper_mark_eV": -0.6}, "Ce 4f": {"electrons_per_atom": 1.1, "centre_eV": -0.56, "lower_mark_eV": -1.8, "upper_mark_eV": -0.2}, "Ag 4d": {"electrons_per_atom": 9.7, "centre_eV": -5.64, "lower_mark_eV": -6.7, "upper_mark_eV": -4.2}, "Si 3p": {"electrons_per_atom": 3.1, "centre_eV": -3.31, "lower_mark_eV": -6.9, "upper_mark_eV": -1.0}}, "states_at_the_fermi_level_per_eV_per_atom": 0.28, "mean_states_per_eV_per_atom_in_ranges_from_the_fermi_level": {"−1.5 to 0 eV": 0.45, "−0.3 to 0 eV": 0.33, "0 to 0.3 eV": 0.3, "0 to 1.5 eV": 1.69}, "shares_at_the_fermi_level_percent": {"Ce 4f": 30, "Si 3p": 28, "Ce 5d": 27, "Ag 4d": 6, "the rest": 9}, "states_at_the_fermi_level_per_eV_per_atom_of_its_element": {"Ce 5d": 0.39, "Ce 4f": 0.42, "Ag 4d": 0.042, "Si 3p": 0.2}}, "ground_state": {"method": "r²SCAN", "program": "our DFT code", "energy_above_hull_meV_per_atom": 0, "magnetic_order": "antiferromagnetic", "kind_of_order_is_decided_in_this_method": false}, "notes_on_the_results": {"notes": ["Within 1.5 eV of the Fermi level the density of states, per eV and atom and averaged over about 0.1 eV, is highest (4.81) at +1.40 eV. Within 1.5 eV of the Fermi level it is lowest (0.28) at the Fermi level.", "The remaining notes are on the crystal's structure and ground state.", "The magnetic order is undecided, since the states that were compared may fill their orbitals differently."]}, "run_times": {"this_property": ["Our DFT code, r²SCAN single point with density of states, 2 runs (10 atoms, 1,859-point k-mesh for the density of states, spin-polarised): 2.8 min (900 k-points) and 3.4 min (294 k-points) on 16 vCPUs (AMD EPYC)."]}}